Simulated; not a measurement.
{"formula": "CrPd5Bi", "space_group": "P4/mmm", "property": "magnetic ground state among collinear orders", "method": {"name": "r²SCAN", "program": "dft", "known_error": "On metals of V to Ni other than oxides and halides in our tests, it told rightly whether a magnet has a net moment or is an antiferromagnet in 82 of 96, made strong magnets' net moments 14% too large on average, and gave moments to 13 of 22 that have no magnetic order. Its competing phases and elements may have used any of our builds. Put on one zero, their energies agreed within 0.13 meV per atom in nine of ten, but about one magnetic run in fifty ended in another state."}, "notes": ["The moments are spins alone, and a site's is that within a sphere whose radius is about 0.4 of its atom's shortest bond.", "The values with spin–orbit coupling rest on a further run, with no atom moved and the spins started along c. All the others leave it out.", "r²SCAN puts the magnetic metals Cr, Fe and Co too low in energy beside many of their compounds, so one that has been made can seem unstable, most of all where that element is among its competing phases.", "Plain r²SCAN's moments in the antiferromagnetic metals that we tested were about right where the measured ones are large, but 1 to 2 μB too high where those are about 2 μB or less. Plain r²SCAN also gives moments, small or large, to many metals that have no magnetic order."], "caution": "Some of these results are doubtful; see the notes after them.", "values": {"magnetic_order": "antiferromagnetic", "kind_of_order_is_decided_in_this_method": true, "net_moment_μB_per_formula_unit": 0.0, "site_moments_μB": {"Cr": [3.46, -3.46]}, "with_spin_orbit": {"sizes_of_spin_moments_μB": {"Cr": 3.45}}, "without_it_on_the_same_k_points": {"sizes_of_spin_moments_μB": {"Cr": 3.46}}, "list_of_orders": [{"order": "the ground state's order (spins opposed in all of the Cr–Cr pairs at 3.94 Å and all at 7.75 Å)", "energy_meV_per_magnetic_atom": -87}, {"order": "spins opposed in all of the Cr–Cr pairs at 3.94 Å and none at 7.75 Å", "energy_meV_per_magnetic_atom": -78}, {"order": "spins opposed in half of the Cr–Cr pairs at 3.94 Å and all at 7.75 Å", "energy_meV_per_magnetic_atom": -5.5}, {"order": "spins opposed in half of the Cr–Cr pairs at 3.94 Å and none at 7.75 Å", "energy_meV_per_magnetic_atom": -1.3}, {"order": "parallel spins", "energy_meV_per_magnetic_atom": 0}]}, "structure": {"cell": {"a": 3.945, "c": 7.752}, "sites": [["Cr", "1a", 0, 0, 0], ["Pd", "1c", 0.5, 0.5, 0], ["Pd", "4i", 0, 0.5, 0.2487], ["Bi", "1d", 0.5, 0.5, 0.5]], "relaxed_in": "r²SCAN", "starting_structure": "a calculated one from the Open Quantum Materials Database"}, "ground_state": {"method": "r²SCAN", "program": "dft", "energy_above_hull_meV_per_atom": 27}, "notes_on_the_results": {"notes": ["By their coarse meshes of k-points, the list's energies can be several meV off.", "Spins are opposed in all of the Cr–Cr pairs at 3.94 Å and in none at 5.58 Å. The spins form alternating (111) layers, 2.6 Å apart.", "This is the lowest state found from six collinear starts. The list's distances and energies, per Cr, are from rougher runs with fewer k-points, on the structure relaxed from parallel spins. With the full k-points, and relaxed only where that promised a gain, this state lies 89 meV per Cr below parallel spins. Relaxing this order promised next to no gain, so its structure is the one to which the parallel start relaxed. The list leaves out further states, from +60 up."]}}